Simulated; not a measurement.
{"formula": "Ba2Mn3(SeO3)6", "space_group": "P2_1/c", "property": "effective masses", "method": {"name": "r²SCAN+U without spin–orbit coupling or phonons, as the bare bands' conductivity masses, averaged over each edge's carriers at 300 K", "program": "The DFT code and BoltzTraP2 26.3.1"}, "notes": ["A carrier's mass is the harmonic mean over directions.", "The distance to the next band is the least at one k-point, among the states within 0.1 eV of the edge.", "The moments are held in their order, which a real crystal may have lost at 300 K. Another order, even of nearly the same energy, can halve or double a heavy mass.", "Values are capped at 50 mₑ. A heavier mass is only rough, and the interpolation's noise can make it far too light.", "These masses can depend strongly on the U, and with the same U two codes differed by a quarter in one of our tests. Real carriers in such a crystal may hop as small polarons, which are left out.", "The remaining notes are on the crystal's structure and ground state.", "In our tests on oxides of divalent Mn or Ni, the gap in r²SCAN with a U was mostly too narrow, by up to 1.8 eV.", "r²SCAN+U can choose the wrong magnetic order, or give one to a crystal that really has none."], "caution": "Some of these results are doubtful; see the notes after them.", "values": {"electron_mass_mₑ": 18, "electron_masses_by_direction_mₑ": {"at 17° from [101]": 8.9, "along b": 23, "at 30° from a": "over 50"}, "electron_density_of_states_mass_mₑ": 9.1, "effective_density_of_conduction_states_at_300_K_per_cm3": 6.8e+20, "distance_to_the_next_conduction_band_of_its_spin_eV": 0.0, "hole_mass_mₑ": 37, "hole_masses_by_direction_mₑ": {"along b": 14, "at 14° from [10−1]": "over 50", "at 31° from the normal to the bc plane": "over 50"}, "hole_density_of_states_mass_mₑ": 13, "effective_density_of_valence_states_at_300_K_per_cm3": 1.1e+21, "distance_to_the_next_valence_band_of_its_spin_eV": 0.0}, "structure": {"cell": {"a": 5.49, "b": 9.097, "c": 17.79, "beta": 94.57}, "sites": [["Ba", "4e", 0.0195, 0.1648, 0.7965], ["Mn", "2a", 0, 0, 0], ["Mn", "4e", 0.4849, 0.5002, 0.8355], ["Se", "4e", 0.0089, 0.1405, 0.568], ["Se", "4e", 0.4963, 0.1481, 0.187], ["Se", "4e", 0.4999, 0.7042, 0.5466], ["O", "4e", 0.0908, 0.1823, 0.0793], ["O", "4e", 0.1382, 0.6078, 0.8533], ["O", "4e", 0.2378, 0.6375, 0.5769], ["O", "4e", 0.261, 0.5997, 0.2533], ["O", "4e", 0.2837, 0.0675, 0.2398], ["O", "4e", 0.2816, 0.0435, 0.5825], ["O", "4e", 0.2958, 0.0681, 0.9322], ["O", "4e", 0.3956, 0.1821, 0.3788], ["O", "4e", 0.4449, 0.1744, 0.7187]], "relaxed_in": "r²SCAN+U (U = 1.7 eV on Mn)", "starting_structure": "a measured one from the Crystallography Open Database"}, "ground_state": {"method": "r²SCAN+U", "program": "dft", "energy_above_hull_meV_per_atom": 0, "magnetic_order": "antiferromagnetic"}, "notes_on_the_results": {"notes": ["Electrons: 8.89 mₑ at 17° from [101], 23.0 along b and 74 at 30° from a, with a harmonic mean of 17.7. Their density-of-states mass, with all bands and valleys, is 9.06 mₑ. At the edge's own wavevector, the next band of its spin lies 0.09 eV higher. Among the states within 0.1 eV of the edge, that vertical distance falls to zero.", "Holes: 13.6 mₑ along b, 130 at 14° from [10−1] and 2600 at 31° from the normal to the bc plane, with a harmonic mean of 36.8. Their density-of-states mass, with all bands and valleys, is 12.8 mₑ. At the edge's own wavevector, the next band of its spin lies 0.01 eV lower. Among the states within 0.1 eV of the edge, that vertical distance falls to zero.", "The gap of these bands, 1.14 eV, is well under HSE06's, 2.34, but HSE06 can overstate the gaps of such compounds, so either may be the nearer.", "The magnetic cell is twice as large as the crystal's primitive cell. That folds the bands, so the next band can be the same one, brought from another wavevector."], "on_the_method": {"known_error": "We have no test on magnets or on bands as narrow as its electrons' and holes', whose masses depend strongly on the functional and the U, and whose real carriers often hop as small polarons."}}, "run_times": {"this_property": ["r²SCAN+U single point with band energies, 9 runs (116 atoms, 24 k-points, spin-polarised): from 3.6 min (bands at 14 k-points) to 14 min (bands at 108 k-points) on 16 vCPUs (AMD EPYC), summing to 1.7 h.", "BoltzTraP2, band interpolation and Boltzmann transport (116 atoms, 16 bands, 185 irreducible k-points): 3 s on 4 vCPUs (AMD EPYC).", "Together these used 27 vCPU-hours."]}}